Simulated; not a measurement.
{"formula": "Nd2Be2SiO7", "space_group": "P-42_1m", "property": "phonon spectrum", "method": {"name": "harmonic phonons by finite displacements in r²SCAN", "program": "Our DFT code for the forces and phonopy 4.13 for the interpolation, with our own scripts for the force constants and sums", "known_error": "In our tests of r²SCAN on insulators without moments, the highest optical frequency at Γ, without any longitudinal shift, was typically 1.3% from the measured one (91 crystals) and the entropy at 298 K 1.2% (62), with nine in ten within about 6 and 4%, but one soft polar mode was 30% too low."}, "notes": ["The force constants are from frozen waves at 6 distinct wavevectors, on a superlattice that is at least 9 Å across.", "The LO–TO splitting is from Born charges and ε∞ found by perturbation theory in our DFT code with r²SCAN.", "The optical frequencies at Γ are without the shift of the longitudinal modes.", "On a superlattice under 10 Å across the displacements may be off by 5% or more, since it has few of the long waves on which they rest.", "The sums over the modes are given whether or not the crystal survives to each temperature, and leave out anharmonicity and thermal expansion.", "The sums also lack the part of the 4f electrons that are held in the core.", "An instability between the calculated wavevectors could be missed, as could a weak one to a uniform strain.", "The Debye temperature is that of a Debye spectrum with the same mean frequency, and can lie far from the usual one, which rests on the sound waves.", "The dispersion's lines are in the reciprocal axes of the conventional cell, and run from Γ up to the wave that doubles the primitive cell. A point with * is interpolated, which is least sure for the lowest branches, and can make a real mode imaginary. At ζ = 0 the longitudinal modes have their shift for that direction. On a superlattice under 10 Å across, a low mode with * can be off by half or more, as one was in our test of HfVGe.", "Our tests of these vibrations against measurement had no crystal with a partly filled 4f shell in the core.", "The remaining notes are on the crystal's structure and ground state.", "Nd is calculated as trivalent, with its 4f electrons held in the core, so their moment and levels are left out. Its PAW file is pslibrary's, regenerated with an added f projector that was set by agreement with VASP.", "The gap in r²SCAN is usually too narrow, but the 4f levels that are left out, above all Pr's and Tb's, can really lie inside a wide gap, and make the real one narrower still."], "values": {"has_imaginary_modes": false, "highest_frequency_cm-1": 1078, "optical_frequencies_at_gamma_cm-1": [99, 99, 99, 120, 146, 159, 159, 160, 193, 193, 218, 234, 238, 240, 240, 249, 274, 274, 287, 287, 290, 292, 307, 325, 325, 334, 360, 368, 385, 385, 400, 402, 402, 423, 423, 432, 455, 461, 476, 476, 477, 514, 536, 536, 548, 553, 553, 567, 588, 621, 628, 644, 644, 734, 755, 765, 765, 859, 870, 877, 884, 898, 898, 902, 902, 903, 937, 993, 993], "highest_longitudinal_frequency_at_gamma_cm-1": 1075, "frequencies_at_zone_boundary_cm-1": {"X": [77, 77, 85, 85, 112, 112, 127, 127, 136, 136, 200, 200, 213, 213, 223, 223, 230, 230, 255, 255, 290, 290, 297, 297, 320, 320, 328, 328, 342, 342, 366, 366, 391, 391, 408, 408, 435, 435, 443, 443, 460, 460, 476, 476, 511, 511, 556, 556, 571, 571, 590, 590, 635, 635, 653, 653, 747, 747, 772, 772, 866, 866, 880, 880, 898, 898, 905, 905, 952, 952, 996, 996], "Z": [91, 91, 101, 106, 118, 118, 135, 148, 148, 172, 172, 174, 178, 188, 208, 232, 232, 243, 243, 243, 250, 281, 283, 283, 318, 319, 337, 337, 346, 357, 386, 395, 396, 396, 400, 400, 403, 425, 425, 429, 439, 475, 475, 520, 524, 533, 533, 554, 556, 556, 575, 594, 622, 629, 629, 632, 743, 756, 776, 776, 859, 863, 876, 880, 897, 897, 920, 920, 926, 974, 974, 1078], "M": [96, 96, 104, 104, 104, 104, 111, 111, 163, 163, 192, 192, 196, 196, 217, 217, 232, 232, 261, 261, 293, 293, 295, 295, 324, 324, 333, 333, 344, 344, 370, 370, 384, 384, 404, 404, 428, 428, 440, 440, 445, 445, 496, 496, 509, 509, 524, 524, 589, 589, 606, 606, 632, 632, 646, 646, 746, 746, 776, 776, 868, 868, 890, 890, 896, 896, 899, 899, 963, 963, 982, 982], "R": [98, 98, 115, 115, 122, 122, 132, 132, 139, 139, 184, 184, 203, 203, 211, 211, 239, 239, 248, 248, 272, 272, 285, 285, 322, 322, 330, 330, 353, 353, 369, 369, 379, 379, 404, 404, 431, 431, 446, 446, 458, 458, 475, 475, 528, 528, 534, 534, 569, 569, 596, 596, 612, 612, 639, 639, 738, 738, 788, 788, 861, 861, 884, 884, 897, 897, 919, 919, 955, 955, 1012, 1012], "A": [103, 103, 114, 114, 119, 119, 127, 127, 133, 133, 182, 182, 196, 196, 227, 227, 234, 234, 273, 273, 284, 284, 284, 284, 318, 318, 322, 322, 338, 338, 370, 370, 387, 387, 398, 398, 432, 432, 440, 440, 450, 450, 479, 479, 516, 516, 535, 535, 581, 581, 605, 605, 621, 621, 623, 623, 732, 732, 794, 794, 863, 863, 895, 895, 898, 898, 931, 931, 948, 948, 994, 994]}, "dispersion_cm-1": {"(ζ, 0, 0)": {"ζ = 0": [0, 0, 0, 99, 99, 99, 120, 146, 159, 159, 160, 193, 216, 218, 234, 238, 240, 243, 249, 274, 280, 287, 290, 292, 296, 307, 325, 331, 334, 360, 368, 385, 399, 400, 402, 407, 423, 430, 432, 455, 461, 476, 477, 486, 514, 536, 548, 549, 553, 567, 588, 610, 621, 628, 644, 670, 734, 755, 765, 775, 859, 870, 877, 884, 898, 901, 902, 903, 937, 963, 993, 1007], "ζ = 1/4*": [43, 46, 77, 96, 102, 104, 118, 134, 137, 158, 182, 201, 215, 215, 221, 230, 232, 246, 253, 264, 283, 288, 293, 300, 308, 309, 321, 324, 343, 357, 366, 377, 384, 397, 412, 420, 432, 433, 435, 450, 451, 459, 475, 486, 520, 529, 543, 548, 557, 575, 597, 600, 627, 628, 647, 665, 739, 753, 767, 775, 861, 869, 880, 880, 896, 902, 903, 906, 940, 961, 993, 1002], "ζ = 1/2": [77, 77, 85, 85, 112, 112, 127, 127, 136, 136, 200, 200, 213, 213, 223, 223, 230, 230, 255, 255, 290, 290, 297, 297, 320, 320, 328, 328, 342, 342, 366, 366, 391, 391, 408, 408, 435, 435, 443, 443, 460, 460, 476, 476, 511, 511, 556, 556, 571, 571, 590, 590, 635, 635, 653, 653, 747, 747, 772, 772, 866, 866, 880, 880, 898, 898, 905, 905, 952, 952, 996, 996]}, "(ζ, ζ, 0)": {"ζ = 0": [0, 0, 0, 99, 99, 99, 120, 146, 159, 159, 160, 193, 216, 218, 234, 238, 240, 243, 249, 274, 280, 287, 290, 292, 296, 307, 325, 331, 334, 360, 368, 385, 399, 400, 402, 407, 423, 430, 432, 455, 461, 476, 477, 486, 514, 536, 548, 549, 553, 567, 588, 610, 621, 628, 644, 670, 734, 755, 765, 775, 859, 870, 877, 884, 898, 901, 902, 903, 937, 963, 993, 1007], "ζ = 1/4*": [60, 60, 101, 101, 105, 109, 114, 126, 131, 164, 183, 191, 206, 211, 226, 228, 239, 249, 253, 263, 277, 289, 298, 302, 303, 314, 318, 323, 348, 359, 366, 378, 381, 397, 411, 419, 423, 431, 441, 443, 446, 468, 473, 495, 504, 519, 525, 555, 569, 589, 591, 605, 627, 631, 644, 661, 741, 751, 769, 776, 864, 869, 882, 883, 895, 897, 902, 907, 942, 974, 980, 999], "ζ = 1/2": [96, 96, 104, 104, 104, 104, 111, 111, 163, 163, 192, 192, 196, 196, 217, 217, 232, 232, 261, 261, 293, 293, 295, 295, 324, 324, 333, 333, 344, 344, 370, 370, 384, 384, 404, 404, 428, 428, 440, 440, 445, 445, 496, 496, 509, 509, 524, 524, 589, 589, 606, 606, 632, 632, 646, 646, 746, 746, 776, 776, 868, 868, 890, 890, 896, 896, 899, 899, 963, 963, 982, 982]}, "(0, 0, ζ)": {"ζ = 0": [0, 0, 0, 99, 99, 99, 120, 146, 159, 159, 160, 193, 193, 227, 234, 240, 240, 249, 274, 274, 285, 287, 287, 290, 292, 307, 325, 325, 334, 360, 385, 385, 400, 402, 402, 408, 423, 423, 435, 455, 461, 476, 476, 477, 514, 536, 536, 552, 553, 553, 567, 588, 621, 630, 644, 644, 734, 765, 765, 776, 859, 870, 877, 886, 898, 898, 902, 902, 903, 993, 993, 1075], "ζ = 1/4*": [62, 62, 102, 107, 107, 112, 115, 141, 154, 154, 170, 185, 185, 208, 216, 235, 235, 254, 258, 258, 266, 281, 282, 282, 303, 316, 333, 333, 341, 361, 392, 392, 397, 401, 401, 402, 418, 422, 422, 437, 446, 476, 476, 505, 518, 534, 534, 553, 553, 555, 572, 591, 624, 628, 637, 637, 739, 764, 771, 771, 859, 864, 881, 882, 897, 897, 910, 910, 915, 984, 984, 1077], "ζ = 1/2": [91, 91, 101, 106, 118, 118, 135, 148, 148, 172, 172, 174, 178, 188, 208, 232, 232, 243, 243, 243, 250, 281, 283, 283, 318, 319, 337, 337, 346, 357, 386, 395, 396, 396, 400, 400, 403, 425, 425, 429, 439, 475, 475, 520, 524, 533, 533, 554, 556, 556, 575, 594, 622, 629, 629, 632, 743, 756, 776, 776, 859, 863, 876, 880, 897, 897, 920, 920, 926, 974, 974, 1078]}}, "density_of_states": {"bin_width_cm-1": 100, "percent_of_modes": [3, 14, 15, 14, 14, 10, 7, 6, 8, 8, 1]}, "mean_frequency_cm-1": 465, "mean_frequency_by_element_cm-1": {"Nd": 149, "Be": 659, "Si": 586, "O": 483}, "debye_temperature_of_the_mean_frequency_K": 892, "widest_gap_cm-1": 65, "branch_groups": [{"branches": 56, "range_cm-1": [0, 670], "kinetic_energy_percent": {"O": 61, "Nd": 21, "Be": 11}}, {"branches": 4, "range_cm-1": [732, 794], "kinetic_energy_percent": {"Be": 62, "O": 34}}, {"branches": 12, "range_cm-1": [859, 1078], "kinetic_energy_percent": {"O": 54, "Be": 27, "Si": 19}}], "zero_point_energy_meV_per_atom": 86.5, "vibrational_free_energy_meV_per_atom": {"50 K": 86, "100 K": 85, "200 K": 79, "298 K": 67, "600 K": -4, "1000 K": -149}, "vibrational_entropy_J_per_K_mol_atoms": {"50 K": 0.7, "100 K": 3.2, "200 K": 9.3, "298 K": 15.1, "600 K": 28.8, "1000 K": 40.5}, "isochoric_heat_capacity_J_per_K_mol_atoms": {"50 K": 1.9, "100 K": 5.7, "200 K": 12.3, "298 K": 16.6, "600 K": 22.0, "1000 K": 23.8}, "isochoric_specific_heat_at_298_K_J_per_g_K": 0.446, "mean_on_site_force_constant_N_per_m": {"Nd": 242, "Be": 256, "Si": 715, "O": 270}, "rms_displacement_along_one_axis_at_298_K_Å": {"Nd": 0.061, "Be": 0.072, "Si": 0.056, "O": 0.072}, "rms_displacement_along_one_axis_at_0_K_Å": {"Nd": 0.03, "Be": 0.058, "Si": 0.039, "O": 0.053}, "rms_displacement_by_axis_at_298_K_Å": {"Nd": {"c": 0.066, "perpendicular to c": 0.058}, "Be": {"c": 0.067, "perpendicular to c": 0.074}, "Si": {"c": 0.058, "perpendicular to c": 0.055}, "O": {"c": 0.07, "perpendicular to c": 0.073}}}, "structure": {"cell": {"a": 7.471, "c": 4.872}, "sites": [["Nd", "4e", 0.1604, 0.6604, 0.494], ["Be", "4e", 0.365, 0.865, 0.0359], ["Si", "2a", 0, 0, 0], ["O", "2c", 0, 0.5, 0.8312], ["O", "4e", 0.3592, 0.8592, 0.7128], ["O", "8f", 0.0766, 0.1641, 0.8103]], "relaxed_in": "r²SCAN", "starting_structure": "a measured one from the Crystallography Open Database"}, "ground_state": {"method": "r²SCAN", "program": "our DFT code", "energy_above_hull_meV_per_atom": 0, "magnetic_order_without_4f_moments": "none"}, "notes_on_the_results": {"notes": ["The zone's boundary is listed only where a wave doubles the cell. The softest mode there has 77% of its kinetic energy on Nd and 17% on O, and moves the atoms mostly along c. Nd moves furthest."]}, "run_times": {"this_property": ["Our DFT code, r²SCAN single point (24 atoms, 64 k-points): 30 s on 4 vCPUs (AMD EPYC).", "Our DFT code, r²SCAN single point, 91 runs: from 11 s (24 atoms, 64 k-points) to 47 s (48 atoms, 32 k-points) on 16 vCPUs, summing to 44 min.", "Our DFT code, r²SCAN DFPT permittivity and Born charges with their ground state (24 atoms, 45 k-points, 96-point k-mesh for the field's response in a reduced basis): 80 s on 16 vCPUs (AMD EPYC).", "phonopy, phonon spectrum and thermal properties from given force constants (24 atoms): 4 s on 4 vCPUs (AMD EPYC).", "phonopy, phonon density of states from given force constants (24 atoms): 3 s on 4 vCPUs (AMD EPYC).", "phonopy, phonon dispersion from given force constants (24 atoms): 2 s on 4 vCPUs (AMD EPYC).", "Together these used 12 vCPU-hours."]}}